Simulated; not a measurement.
{"material": "amorphous Si₅₄Ca₄₆ oxynitride with 10% N", "family": "silicate glasses and oxynitrides", "design": {"base": "Si", "second": "Ca", "second_percent": 46, "third": null, "third_percent": 0, "fourth": null, "fourth_percent": 0, "nitrogen": 10}, "nominal_atomic_percent": {"Ca": 18.65, "N": 5.95, "O": 53.51, "Si": 21.89}, "method": "One cell of this glass, which learned potentials quenched from the melt and DFT then relaxed. One cell's values scatter about the glass's. Springs kept the hot anions from pairing. So fast a quench leaves more disorder than a real glass has, and the composition may really crystallise or unmix. VASP then calculated the cells in r²SCAN+rVV10 at one k-point, without spin. A cell counts as relaxed if no force is over 0.15 eV/Å. A learned potential proposes how the ions follow a strain or a field, and directions in which it slides are pinned. That can leave one cell's modulus a fifth too high. The moduli are Voigt's averages, an upper bound. Neighbours are counted within 1.32 times the cation's usual distance to its three nearest anions, and their means are over the cations. The mean bond length averages each kind of bond's median. The formation energy is from the elements' crystals and molecules, whose runs had their own cutoff and k-meshes, with no correction. The electrons' responses are plain r²SCAN's. The spectrum is of independent electrons on a finer mesh, with the empty bands raised by HSE06's shift. Tauc's line is fitted where α is 30,000 to 200,000 per cm, and no gap is given where it ends well below the cells' lowest transitions. The index is at 633 nm, from ε∞ in a finite field, with that spectrum's dispersion.", "check_against_measurements": {"summary": "Against measurements on dense films and bulk glasses of oxides and oxynitrides, this method's mean error, and its root-mean-square error in a change, were: density 1% low and 5% (45 cases); Young's modulus 18% low and 21% (29 cases); index 1% high and 3% (34 cases); dielectric constant κ 3% low and 37% (76 cases); Tauc gap 13% low and 23% (31 cases, and 1 with no value). Over amorphous materials of all sorts, they were 1% high and 2% for 50 bond lengths, and 1% high and 13% for 53 coordination numbers. No formation energy or thermal conductivity was compared.", "properties": {"density": {"bar": "met", "least_change_taken_as_resolved": "12%"}, "Young's modulus": {"bar": "missed, with an error in a change of 21% (23% among films), against a bar of 11% and 64% for predicting no change", "least_change_taken_as_resolved": "26%"}, "refractive index": {"bar": "missed, with an error in a change of 4.1% among films, against a bar of 3.5% and 19% for predicting no change", "least_change_taken_as_resolved": "7%"}, "dielectric constant κ": {"bar": "missed, with an error in a change of 37% (45% among films), against a bar of 15% and 90% for predicting no change", "least_change_taken_as_resolved": "57%"}, "Tauc gap": {"bar": "missed, with an error in a change of 23%, against a bar of 9% and 39% for predicting no change", "least_change_taken_as_resolved": "26%"}, "mean bond length": {"bar": "missed, with an error in a change of 2.7% among films, against a bar of 2% and 22% for predicting no change", "least_change_taken_as_resolved": "4%"}, "mean coordination number": {"bar": "missed, with an error in a change of 13% (15% among films), against a bar of 10% and 69% for predicting no change", "least_change_taken_as_resolved": "17%"}}}, "atoms_in_the_cell": {"Ca": 19, "N": 6, "O": 54, "Si": 22}, "density_g_per_cm3": 2.89, "youngs_modulus_gpa": 69.732, "mean_coordination": 5.073, "mean_bond_length_angstrom": 2.088, "formation_energy_ev_per_atom": -2.991, "bulk_modulus_gpa": 64.362, "shear_modulus_gpa": 26.425, "failures": [], "structure_from_the_learned_potential": {"cubic_cell_side_angstrom": 11.026, "positions_angstrom": {"Ca": [[8.237, 9.853, 8.818], [4.596, 4.731, 9.065], [1.9, 2.076, 6.383], [7.78, 6.57, 8.475], [9.343, 2.919, 3.463], [1.612, 1.028, 3.117], [2.622, 7.641, 9.287], [7.167, 9.071, 4.114], [2.912, 5.653, 1.206], [5.867, 2.001, 3.736], [10.445, 4.438, 7.811], [4.595, 0.133, 7.172], [7.095, 2.24, 9.354], [9.744, 5.445, 0.692], [10.661, 7.645, 3.071], [0.162, 8.541, 6.179], [2.448, 5.66, 6.447], [9.529, 0.299, 1.503], [0.949, 10.905, 9.807]], "N": [[10.095, 9.157, 0.802], [6.673, 6.649, 3.826], [0.518, 8.437, 9.559], [7.569, 8.431, 10.588], [8.764, 0.667, 5.993], [3.434, 10.42, 2.365]], "O": [[7.826, 9.71, 2.066], [5.865, 7.315, 1.326], [5.169, 7.457, 9.75], [10.081, 0.243, 8.544], [5.92, 1.455, 5.834], [5.535, 0.78, 1.486], [3.508, 2.418, 3.145], [0.538, 1.282, 0.602], [4.794, 4.861, 0.346], [6.94, 0.435, 7.944], [1.054, 9.479, 3.09], [8.616, 5.183, 6.82], [3.166, 3.702, 5.552], [3.976, 9.158, 8.09], [9.53, 9.27, 4.662], [0.294, 3.623, 10.094], [2.397, 4.89, 3.355], [2.368, 5.498, 10.022], [3.66, 8.974, 4.729], [7.703, 3.556, 4.695], [1.608, 7.266, 4.917], [2.581, 0.946, 8.43], [3.502, 0.556, 10.837], [7.29, 5.108, 1.443], [1.195, 3.794, 1.464], [9.499, 8.148, 7.794], [2.946, 7.664, 2.606], [5.014, 4.396, 3.745], [10.24, 0.683, 3.597], [0.539, 6.884, 0.972], [6.853, 4.701, 9.779], [6.511, 2.85, 0.484], [0.645, 6.682, 7.565], [9.728, 3.143, 1.096], [4.084, 6.573, 7.738], [6.451, 8.146, 7.491], [2.787, 2.977, 10.195], [7.754, 1.606, 2.466], [8.519, 7.227, 1.884], [7.809, 0.713, 10.924], [3.102, 0.424, 5.023], [0.663, 2.975, 3.975], [7.582, 2.882, 7.203], [0.071, 10.926, 6.041], [1.786, 4.013, 7.94], [4.114, 6.467, 4.865], [4.876, 2.145, 8.958], [5.564, 10.605, 4.096], [1.888, 9.068, 0.566], [6.099, 5.071, 6.087], [4.995, 9.517, 0.251], [9.87, 6.112, 9.457], [10.665, 5.26, 3.066], [10.745, 2.356, 7.031]], "Si": [[2.293, 9.159, 2.16], [9.829, 10.853, 4.873], [6.986, 1.399, 1.087], [3.498, 1.638, 9.588], [10.618, 7.339, 8.666], [5.956, 8.228, 10.985], [4.997, 7.91, 8.077], [4.385, 10.822, 0.974], [10.152, 0.884, 7.081], [1.791, 4.079, 9.538], [7.545, 4.209, 6.133], [3.051, 7.564, 4.274], [6.324, 4.449, 0.287], [3.988, 10.454, 4.093], [8.48, 8.716, 0.981], [0.887, 4.261, 3.053], [0.375, 8.308, 0.205], [7.282, 1.318, 6.618], [3.496, 3.757, 3.988], [0.173, 2.846, 0.555], [7.012, 6.544, 2.218], [5.578, 5.685, 4.633]]}}, "structure_relaxed_by_dft": {"cubic_cell_side_angstrom": 11.017, "positions_angstrom": {"Ca": [[8.256, 9.873, 8.862], [4.604, 4.725, 9.044], [1.899, 2.08, 6.371], [7.765, 6.583, 8.454], [9.331, 2.923, 3.461], [1.612, 1.031, 3.093], [2.602, 7.635, 9.278], [7.161, 9.064, 4.137], [2.925, 5.649, 1.194], [5.865, 2.003, 3.73], [10.422, 4.435, 7.819], [4.6, 0.124, 7.171], [7.119, 2.246, 9.343], [9.727, 5.447, 0.694], [10.649, 7.634, 3.08], [0.174, 8.552, 6.192], [2.424, 5.65, 6.438], [9.534, 0.288, 1.513], [0.96, 10.895, 9.806]], "N": [[10.077, 9.153, 0.805], [6.666, 6.647, 3.839], [0.502, 8.438, 9.553], [7.559, 8.409, 10.587], [8.766, 0.674, 5.984], [3.439, 10.404, 2.36]], "O": [[7.811, 9.698, 2.081], [5.842, 7.29, 1.324], [5.156, 7.439, 9.732], [10.086, 0.259, 8.545], [5.915, 1.452, 5.832], [5.543, 0.769, 1.476], [3.508, 2.418, 3.122], [0.551, 1.28, 0.615], [4.792, 4.834, 0.334], [6.957, 0.437, 7.943], [1.047, 9.479, 3.086], [8.614, 5.192, 6.798], [3.166, 3.7, 5.541], [3.948, 9.147, 8.081], [9.531, 9.267, 4.658], [0.291, 3.611, 10.078], [2.397, 4.896, 3.347], [2.365, 5.497, 10.015], [3.667, 8.969, 4.72], [7.683, 3.554, 4.685], [1.599, 7.267, 4.917], [2.587, 0.949, 8.418], [3.5, 0.552, 10.828], [7.281, 5.094, 1.456], [1.189, 3.802, 1.46], [9.478, 8.153, 7.793], [2.936, 7.656, 2.605], [5.014, 4.395, 3.742], [10.246, 0.695, 3.593], [0.529, 6.88, 0.977], [6.867, 4.696, 9.772], [6.531, 2.837, 0.478], [0.637, 6.677, 7.568], [9.717, 3.137, 1.096], [4.065, 6.56, 7.723], [6.427, 8.149, 7.467], [2.789, 2.976, 10.186], [7.759, 1.591, 2.468], [8.506, 7.216, 1.886], [7.826, 0.699, 10.908], [3.098, 0.431, 5.01], [0.67, 2.971, 3.974], [7.586, 2.882, 7.194], [0.077, 10.93, 6.041], [1.787, 4.007, 7.928], [4.105, 6.46, 4.869], [4.892, 2.141, 8.961], [5.569, 10.607, 4.085], [1.881, 9.064, 0.558], [6.086, 5.06, 6.101], [4.981, 9.496, 0.24], [9.848, 6.113, 9.458], [10.645, 5.254, 3.072], [10.737, 2.373, 7.025]], "Si": [[2.287, 9.152, 2.153], [9.83, 10.853, 4.868], [6.995, 1.385, 1.082], [3.506, 1.637, 9.582], [10.598, 7.339, 8.664], [5.943, 8.205, 10.973], [4.974, 7.898, 8.061], [4.384, 10.806, 0.971], [10.144, 0.898, 7.077], [1.791, 4.076, 9.527], [7.537, 4.208, 6.128], [3.048, 7.558, 4.274], [6.328, 4.433, 0.287], [3.989, 10.451, 4.086], [8.465, 8.704, 0.989], [0.886, 4.264, 3.054], [0.363, 8.305, 0.207], [7.284, 1.315, 6.609], [3.494, 3.756, 3.975], [0.173, 2.844, 0.551], [6.998, 6.534, 2.227], [5.571, 5.681, 4.642]]}}, "run_times": ["melt and quench on the learned potential PET-MAD-S 1.6 (with VASP's single points, to correct its pressure), 6 runs (99 to 101 atoms): 6,781 to 9,220 s each on 4 vCPUs (AMD EPYC).", "r²SCAN+rVV10 relaxation in VASP, 6 runs (99 to 101 atoms): 389 to 1,081 s each on 16 vCPUs (AMD EPYC, Intel Xeon).", "r²SCAN response to a field in VASP, 4 runs (99 to 101 atoms): 1,285 to 5,100 s each on 16 vCPUs (AMD EPYC).", "r²SCAN+rVV10 force constants in VASP, 4 runs (99 to 101 atoms): 504 to 908 s each on 16 vCPUs (AMD EPYC).", "r²SCAN+rVV10 elastic constants in VASP, 6 runs (99 to 101 atoms): 791 to 1,356 s each on 16 vCPUs (AMD EPYC).", "HSE06 levels in VASP, 4 runs (99 to 101 atoms): 177 to 248 s each on 16 vCPUs (AMD EPYC).", "r²SCAN optical spectrum in VASP, 4 runs (99 to 101 atoms): 659 to 1,533 s each on 16 vCPUs (AMD EPYC)."]}